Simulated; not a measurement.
{"formula": "Cu3ZnTe4", "space_group": "P-43m", "property": "Bader charges", "method": {"name": "r²SCAN, with Bader's analysis of the density", "program": "our DFT code", "known_error": "In our tests on over 100 crystals, our DFT code's and VASP's mean charges of an element differed by 0.01 e in the median, and by about 0.3 e at most, in perchlorates, where our DFT code's match a calculation with all the electrons."}, "notes": ["A Bader charge is not an oxidation state: in a salt it's usually smaller, and in an alloy it also counts how the atoms share the space.", "Our own script averages the atoms' charges, and gives any maximum of the density on a bond between two like atoms of a non-metal or metalloid to those atoms.", "Electrons between the atoms, as in an electride, count as an atom's unless the density has a maximum there.", "The values leave out spin–orbit coupling."], "structure": {"cell": {"a": 5.772}, "sites": [["Cu", "3c", 0, 0.5, 0.5], ["Zn", "1b", 0.5, 0.5, 0.5], ["Te", "4e", 0.2302, 0.2302, 0.2302]], "relaxed_in": "r²SCAN", "starting_structure": "a calculated one from the Alexandria database"}, "values": {"mean_charges_e": {"Cu": 0.19, "Zn": 0.55, "Te": -0.28}, "mean_basin_volumes_Å3": {"Cu": 15.4, "Zn": 14.1, "Te": 33.0}}, "ground_state": {"method": "r²SCAN", "program": "our DFT code", "energy_above_hull_meV_per_atom": 83, "magnetic_order": "none"}, "run_times": {"this_property": ["Our DFT code, r²SCAN single point with Bader charges (8 atoms, 500 k-points): 35 s on 4 vCPUs (Intel Xeon)."]}}